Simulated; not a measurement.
{"step": "RuI3* → RuI2* + I*", "face": "CsCl-type RuSi(110)", "about": "Part of a network of reactions for the thermal atomic layer deposition of RuSi on itself. The slab was cut from the crystal at rev-vdW-DF2's lattice (a = 2.931 Å), and is 6.3 Å thick, with its lowest 50% of atoms held and Ru and Si outermost. In rev-vdW-DF2 it had the lowest surface energy of 8 endings of 5 low-index faces that aren't polar, each in its smallest cell, at chemical potentials midway between those of the film's equilibria with its two neighbouring solids. In rev-vdW-DF2's tests of this slab with Cl, CO and an adatom, a finer k-mesh than the energies' moved an energy of adsorption by up to 0.03 eV (1.5%), a wider cell (where the site was the same) by 0.02 eV (1.1%), and more held layers by 0.04 eV (2.2%), where the percentages are of those energies' mean size. The film is taken to be this form of the crystal, though it may grow in another, or be amorphous.", "method": "Plane-wave PAW DFT in our DFT code. rev-vdW-DF2 made the structures and vibrations, from starts that learned potentials proposed, and r²SCAN+rVV10, optB88-vdW and RPBE are single points on those structures. optB88-vdW is close kin to rev-vdW-DF2, so their agreement shows little, and RPBE has no dispersion, so it binds large fragments too weakly. A star marks what is adsorbed. Each fragment is alone in its cell on a clean face, where a film that grows is crowded and rough. Energies are electronic, with no zero-point energy unless they say so. The slab is Ru32Si32, with its lowest 32 atoms held, in a cell of 0.97 nm² by 22.5 Å, with a dipole correction. Its k-mesh is 2×2 shifted for structures and 3×3 for energies, which are extrapolated from a Gaussian smearing of 0.2 eV. Each energy had a search for lower electronic states. rev-vdW-DF2's also tested for a magnet, and the other methods have spin only where it found one. Wavenumbers are with the slab held still, so by the reduced mass the stretch of a bond to one of its atoms is too low, by up to about half where that atom is much the lighter. Reactants and products are each at their lowest found, and apart, from runs that aren't among those timed here. Atoms count as bonded within 1.22 times the sum of their covalent radii plus 0.1 Å, and hollows of different stacking aren't told apart.", "search": "The learned potential PET-MAD began 18 scans and 40 guesses with the bonds half made, and refined the lowest, which it also tried at 24 other places. Another learned potential climbed from 32 copies of the lowest tops. DFT tried 3 of the lowest paths, and a lower one may exist. Moves between sites and conformers are taken to be faster than the step. One calculator jumped between all these structures, which is the likely cause of any warning on its trajectory's energy.", "known_errors": ["Against 15 barriers of small molecules on Ru, Rh, Ir and NiAl, derived from measurements (three are those of functionals that match molecular beams, one of them RPBE), the mean absolute error was 0.41 eV (46% of the mean size) in rev-vdW-DF2, 0.50 (55%) in r²SCAN+rVV10, 0.35 (39%) in optB88-vdW and 0.16 (18%) in RPBE. On average rev-vdW-DF2 put the 7 from the gas 0.56 eV (77%) too low, the 5 splittings on the surface 0.29 eV (31%) too low and the 3 recombinations 0.28 eV (22%) too high. In rev-vdW-DF2, 29 differences between them of over 0.2 eV (0.87 on average) were 58% off, and 86% had the right sign. So rev-vdW-DF2 missed our pass mark (0.2 eV and 25%, with differences under 50% off and 85% right in sign). RPBE met it. Trends between faces are barely tested. No measured case had a halogen, a precursor or a large ligand, or was on Mo or a silicide.", "In all 26 whole reactions that were checked against tabulated enthalpies (of metal halides, carbonyls and RuO₄), all four methods put the way from the gaseous precursor to the film too far uphill, by a mean 1.6 to 1.9 eV a molecule (47% to 57% of the mean size). Their spread doesn't show this error, and how it's shared among the steps is unknown.", "A random 162 steps were searched again on PET-MAD alone, about three times as hard and from another seed. In rev-vdW-DF2 its top was over 0.1 eV lower (about 14% of a typical barrier) in 24, and that much higher in 11. Only 10 of the lower ones were converged saddles that lead to the products, and those were at most 0.5 eV lower.", "As a test of the program alone, VASP made r²SCAN+rVV10 single points on the same structures for 1099 steps of smaller fragments without spin. Its barriers differed from our DFT code's by a mean 0.004 eV (0.6% of their mean size), and by at most 0.03."], "outcome": "The top is a saddle that was converged on DFT's forces, with a negative curvature along its mode. DFT relaxations from its two sides gave the structures before and after it. Those could stop at 0.05 eV/Å, so either may be a shelf and no true minimum.", "top_above_the_reactants_eV": {"rev-vdW-DF2": 0.2, "r²SCAN+rVV10": 0.17, "optB88-vdW": 0.13, "RPBE": 0.12, "range": "0.08 eV, 52% of their mean size (0.07 eV without RPBE)"}, "reaction_energy_eV": {"rev-vdW-DF2": 0.01, "r²SCAN+rVV10": -0.03, "optB88-vdW": -0.06, "RPBE": -0.19, "range": "0.20 eV, of values near zero (0.07 eV without RPBE)", "signs": "too near zero to tell"}, "rates": {"about": "By transition-state theory, at kT/h over the highest in free energy of the top and the two sides, with no tunnelling, diffusion or count of equivalent paths. Where two fragments meet, a constant is per site, and is to be multiplied by both coverages. The adsorbate's atoms vibrate harmonically on a rigid slab, with imaginary modes and those under 50 cm⁻¹ raised to that, which understates the entropy of what is loosely bound.", "°C": [200, 300, 400], "forward": {"rev-vdW-DF2_zero_point_change_to_the_top_eV": 0.0, "rev-vdW-DF2_prefactor_over_the_top_at_300_°C_per_s": "2.1e+12", "log10_rate_constant_per_s": {"rev-vdW-DF2": [10.2, 10.6, 10.9], "r²SCAN+rVV10": [10.5, 10.8, 11.0], "optB88-vdW": [10.9, 11.2, 11.4], "RPBE": [11.0, 11.3, 11.4], "range": [0.8, 0.7, 0.5], "range_without_RPBE": [0.7, 0.6, 0.5]}}, "backward": {"rev-vdW-DF2_zero_point_change_to_the_top_eV": 0.0, "rev-vdW-DF2_prefactor_over_the_top_at_300_°C_per_s": "1.6e+12", "log10_rate_constant_per_s": {"rev-vdW-DF2": [10.2, 10.6, 10.8], "r²SCAN+rVV10": [10.0, 10.4, 10.7], "optB88-vdW": [10.2, 10.6, 10.8], "RPBE": [8.9, 9.5, 9.9], "range": [1.3, 1.1, 0.9], "range_without_RPBE": [0.2, 0.2, 0.1]}}}, "in_rev-vdW-DF2": {"apart": {"RuI3*": "Ru to 2 Ru and 2 Si; I to 2 Ru (×2); I to 1 Ru", "RuI2*": "Ru to 2 Ru and 2 Si; I to 1 Ru (×2)", "I*": "I to 2 Ru"}, "along_the_path": {"before": {"eV_against_the_top_on_the_structures_mesh": -0.17, "parting_Ru1–I4_Å": 2.82, "bonded": "Ru to 2 Ru and 2 Si; I to 1 Ru (×2); I to 2 Ru"}, "top": {"eV_against_the_top_on_the_structures_mesh": 0.0, "parting_Ru1–I4_Å": 3.76, "bonded": "Ru to 2 Ru and 2 Si; I to 1 Ru (×2); I to 2 Ru"}, "after": {"eV_against_the_top_on_the_structures_mesh": -0.22, "parting_Ru1–I4_Å": 5.0, "bonded": "Ru to 2 Ru and 2 Si; I to 1 Ru; I to 2 Ru (×2)"}}, "at_the_top": {"bonds_to_the_slab_Å": {"Ru1–Si(s)": [2.28, 2.28], "Ru1–Ru(s)": [2.79, 2.83], "I2–Ru(s)": [2.76], "I3–Ru(s)": [2.82, 2.92], "I4–Ru(s)": [2.75]}, "own_bonds_Å": {"Ru1–I2": 2.63, "Ru1–I3": 2.65}, "bader_charge_e": -1.11, "bader_charges_e": {"Ru1": -0.5, "I2": -0.18, "I3": -0.13, "I4": -0.3}, "work_function_eV": {"clean": 5.14, "with_it": 5.03}, "d_band_centre_of_the_bonded_atoms_when_clean_eV": -1.33, "largest_move_of_a_slab_atom_Å": 0.18, "wavenumbers_cm-1": "26i 26 27 43 59 86 98 115 119 153 196 220", "structure_Å": "Ru1 0.00 0.00 1.66; I2 -1.98 1.39 2.69; I3 1.00 -2.34 2.41; I4 3.21 1.72 2.58; Si(s) 0.95 1.23 -0.01; Si(s) -0.95 -1.21 -0.04; Ru(s) 1.80 -1.30 -0.09; Ru(s) -1.80 1.28 -0.06; Ru(s) 0.07 -3.58 -0.07; Ru(s) 3.47 1.21 -0.10"}}, "run_times": ["a search for a fragment's poses with the learned potential PET-MAD (68 atoms): 474 s on 16 vCPUs (AMD EPYC).", "a search for a step's saddles with the learned potential PET-MAD (68 atoms): 227 s on 16 vCPUs (AMD EPYC).", "rev-vdW-DF2 search for a saddle and its ends in our DFT code, with the learned potential PET-MAD choosing the steps, 2 runs (68 atoms): 250 to 328 s each on 16 vCPUs (AMD EPYC).", "rev-vdW-DF2 relaxation of a slab in our DFT code (64 atoms): 22 s on 16 vCPUs (AMD EPYC).", "rev-vdW-DF2 single point on a slab in our DFT code, with a search for lower electronic states, 3 runs (64 to 68 atoms): 13 to 242 s each on 16 vCPUs (AMD EPYC).", "r²SCAN+rVV10 single point on a slab in our DFT code, with a search for lower electronic states, 2 runs (64 to 68 atoms): 57 to 91 s each on 16 vCPUs (AMD EPYC).", "optB88-vdW single point on a slab in our DFT code, with a search for lower electronic states, 2 runs (64 to 68 atoms): 25 to 26 s each on 16 vCPUs (AMD EPYC).", "RPBE single point on a slab in our DFT code, with a search for lower electronic states, 2 runs (64 to 68 atoms): 15 to 24 s each on 16 vCPUs (AMD EPYC).", "searches for saddles and their ends with a learned potential, and not DFT (68 atoms): 25 s on one shared H100.", "rev-vdW-DF2 force constants of an adsorbate by finite differences in our DFT code (68 atoms): 295 s on 16 vCPUs (AMD EPYC)."]}